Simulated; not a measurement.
{"fragment": "BF3", "formula": "BF3", "face": "Ir(211)", "about": "Part of a network of reactions for the thermal atomic layer deposition of Ir on itself. The slab was cut from the crystal at rev-vdW-DF2's lattice (a = 3.859 Å), and is 8.5 Å thick, with its lowest 50% of atoms held. It has (111) terraces three atoms wide, between (100) steps. In rev-vdW-DF2's tests of this slab with Cl, CO and an adatom, a finer k-mesh than the energies' moved an energy of adsorption by up to 0.008 eV (0.4%), a wider cell (where the site was the same) by 0.009 eV (0.5%), and more held layers by 0.02 eV (1.2%), where the percentages are of those energies' mean size.", "method": "Plane-wave PAW DFT. rev-vdW-DF2 made the structures and vibrations, from starts that learned potentials proposed, and r²SCAN+rVV10, optB88-vdW and RPBE are single points on those structures. optB88-vdW is close kin to rev-vdW-DF2, so their agreement shows little, and RPBE has no dispersion, so it binds large fragments too weakly. A star marks what is adsorbed. Each fragment is alone in its cell on a clean face, where a film that grows is crowded and rough. Energies are electronic, with no zero-point energy unless they say so. The slab is Ir72, with its lowest 36 atoms held, in a cell of 1.09 nm² by 25 Å, with a dipole correction. Its k-mesh is 2×2 shifted for structures and 3×3 shifted for energies, which are extrapolated from a Gaussian smearing of 0.2 eV. Each energy had a search for lower electronic states. rev-vdW-DF2's also tested for a magnet, and the other methods have spin only where it found one. Free molecules and solids were relaxed in rev-vdW-DF2 too, in cells and meshes of their own, and each method has one cutoff for them and the slab. Atoms count as bonded within 1.22 times the sum of their covalent radii plus 0.1 Å, and hollows of different stacking aren't told apart. Wavenumbers are with the slab held still, so by the reduced mass the stretch of a bond to one of its atoms is too low, by up to about half where that atom is much the lighter.", "search": "The learned potential PET-MAD relaxed 112 starts, which were made by docking it at random sites. It then tried 64 changes to the lowest. Another learned potential relaxed 144 more starts. DFT relaxed 5 of the proposed structures.", "known_errors": ["Against 9 binding energies of H, O and small molecules on Ru, Rh and Ir, derived from measurements, the mean absolute error was 0.33 eV (29% of the mean size) in rev-vdW-DF2, 0.49 (43%) in r²SCAN+rVV10, 0.33 (29%) in optB88-vdW and 0.29 (25%) in RPBE. In rev-vdW-DF2, all of them were too strong. RPBE's error is mostly that of NH₃ and two alkanes, which it binds too weakly or not at all. In rev-vdW-DF2, 7 differences between them of over 0.2 eV (0.61 on average) were 25% off, and 100% had the right sign. So rev-vdW-DF2 missed our pass mark (0.2 eV and 25%, with differences under 50% off and 85% right in sign). Trends between faces are barely tested. No measured case had a halogen, a precursor or a large ligand, or was on Mo or a compound.", "A random 75 early fragments were searched again, about three times as hard and from another seed. In rev-vdW-DF2 that found a state over 0.1 eV lower (3% of a mean formation energy) in 6 of them, by at most 0.8 eV. The larger ones among them had had about 50 to 65 starts on PET-MAD, where later ones have 112."], "adsorption_energy_eV": {"reaction": "BF3(g) → BF3*", "rev-vdW-DF2": -0.24, "r²SCAN+rVV10": -0.37, "optB88-vdW": -0.31, "RPBE": 0.11, "range": "0.48 eV, 186% of their mean size (0.13 eV without RPBE)", "signs": "differ, but only by RPBE's"}, "formation_energy_eV": {"reaction": "3 HF(g) + BH3(g) → BF3* + 3 H2(g)", "rev-vdW-DF2": -4.39, "r²SCAN+rVV10": -4.67, "optB88-vdW": -4.54, "RPBE": -3.68, "range": "0.99 eV, 23% of their mean size (0.28 eV without RPBE)", "signs": "agree"}, "desorption": {"about": "Whole, by detailed balance with an ideal gas, assuming that every collision sticks with no barrier, on 15 sites a nm². It may react sooner. The adsorbate's atoms vibrate harmonically on a rigid slab, with imaginary modes and those under 50 cm⁻¹ raised to that, which understates the entropy of what is loosely bound.", "°C": [200, 300, 400], "rev-vdW-DF2_zero_point_change_on_adsorbing_eV": 0.01, "free_energy_of_adsorption_at_10_Pa_eV": {"rev-vdW-DF2": [0.8, 1.0, 1.2], "r²SCAN+rVV10": [0.67, 0.87, 1.07], "optB88-vdW": [0.73, 0.93, 1.13]}, "log10_rate_constant_per_s": {"rev-vdW-DF2": [12.5, 12.8, 12.9], "r²SCAN+rVV10": [11.1, 11.6, 11.9], "optB88-vdW": [11.7, 12.1, 12.3], "range": [1.4, 1.2, 1.0]}, "unbound_at_this_structure_or_too_weakly_bound_for_a_rate_in": ["RPBE"]}, "in_rev-vdW-DF2": {"bonded": "no bond to the slab", "bonds_to_the_slab_Å": "none, and the nearest contact is 3.18 Å", "own_bonds_Å": {"F1–B2": 1.33, "B2–F3": 1.32, "B2–F4": 1.32}, "bader_charge_e": -0.06, "bader_charges_e": {"F1": -0.83, "B2": 2.44, "F3": -0.83, "F4": -0.83}, "work_function_eV": {"clean": 5.53, "with_it": 5.45}, "largest_move_of_a_slab_atom_Å": 0.01, "wavenumbers_cm-1": "14 16 21 44 55 56 454 454 628 849 1375 1399", "poses_and_their_eV_above_it_on_the_structures_mesh": [["no bond to the slab", 0.0], ["F to 1 Ir; B to 1 Ir", 0.09]], "structure_Å": "F1 0.00 0.00 2.87; B2 0.83 1.01 2.62; F3 0.36 2.24 2.52; F4 2.13 0.78 2.52"}, "run_times": ["a search for a fragment's poses with the learned potential PET-MAD (76 atoms): 358 s on 16 vCPUs (AMD EPYC).", "relaxations with a learned potential, and not DFT (76 atoms): 26 s on one shared H100.", "rev-vdW-DF2 relaxation of a slab, 6 runs (72 to 76 atoms): 37 to 776 s each on 16 vCPUs (AMD EPYC, Intel Xeon).", "rev-vdW-DF2 single point on a slab, with a search for lower electronic states, 4 runs (72 to 76 atoms): 23 to 723 s each on 16 vCPUs (AMD EPYC, Intel Xeon).", "r²SCAN+rVV10 single point on a slab, with a search for lower electronic states, 2 runs (72 to 76 atoms): 120 to 277 s each on 16 vCPUs (AMD EPYC, Intel Xeon).", "optB88-vdW single point on a slab, with a search for lower electronic states, 2 runs (72 to 76 atoms): 48 to 57 s each on 16 vCPUs (AMD EPYC).", "RPBE single point on a slab, with a search for lower electronic states, 2 runs (72 to 76 atoms): 37 to 44 s each on 16 vCPUs (AMD EPYC).", "rev-vdW-DF2 force constants of an adsorbate by finite differences in the DFT code (76 atoms): 519 s on 16 vCPUs (AMD EPYC)."]}